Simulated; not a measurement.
{"formula": "TiCrSi", "space_group": "Pnma", "property": "electric field gradients and quadrupole couplings", "method": {"name": "r²SCAN", "program": "dft", "known_error": "In our tests on 74 crystals, none a known magnet or with a U, 83 quadrupole couplings lay typically 10% from the measured ones, but small ones can be far off, and in four salts with nearly degenerate d orbitals Fe's Mössbauer splittings were mostly 1.6 to 3 times too large."}, "notes": ["The gradients are for atoms at rest. Vzz is the tensor's principal value of largest size. A coupling is the size of eQVzz/h, for the isotope's tabulated quadrupole moment Q (Stone, IAEA, INDC(NDS)-0833, 2021).", "The gradients are those of the magnetic state, whose order, uneven filling of the orbitals or slight distortion can give a site a gradient or an asymmetry that the structure's symmetry forbids. Where it makes a site's atoms differ, the largest is given. An NQR line leaves out the hyperfine field of that order, which would split it.", "The remaining notes are on the crystal's structure and ground state.", "r²SCAN puts the magnetic metals Cr, Fe and Co too low in energy beside many of their compounds, so one that has been made can seem unstable, most of all where that element is among its competing phases.", "r²SCAN can give a metal moments that are too large, or that the real one lacks, and can choose the wrong order."], "caution": "Some of these results are doubtful; see the notes after them.", "values": {"sites": {"Ti": {"Vzz_1e21_V_per_m2": 0.66, "asymmetry": 0.38, "Vzz_axis": "at 55° to its shortest bond (to Si)", "isotope": "49Ti", "quadrupole_coupling_size_MHz": 3.94, "highest_NQR_line_MHz": 0.831}, "Cr": {"Vzz_1e21_V_per_m2": 2.11, "asymmetry": 0.86, "isotope": "53Cr", "quadrupole_coupling_size_MHz": 7.66, "highest_NQR_line_MHz": 4.28}, "Si": {"Vzz_1e21_V_per_m2": -1.03, "asymmetry": 0.45}}}, "structure": {"cell": {"a": 6.469, "b": 3.402, "c": 7.705}, "sites": [["Ti", "4c", 0.0397, 0.25, 0.1681], ["Cr", "4c", 0.1295, 0.25, 0.5604], ["Si", "4c", 0.2546, 0.25, 0.8609]], "relaxed_in": "r²SCAN", "starting_structure": "a calculated one from the Open Quantum Materials Database"}, "ground_state": {"method": "r²SCAN", "program": "dft", "energy_above_hull_meV_per_atom": 10, "magnetic_order": "antiferromagnetic"}, "notes_on_the_results": {"notes": ["At Cr and Si, a coarser mesh of k-points may change the gradient by up to a quarter, or by 0.04 × 10²¹ V/m² where it is small.", "Where the asymmetry is near 1, Vzz's sign and axis say little."]}, "run_times": {"this_property": ["r²SCAN single point with electric field gradients, 2 runs (12 atoms, spin-polarised): 79 s (540 k-points) and 2.3 min (1,092 k-points) on 16 vCPUs (Intel Xeon)."]}}